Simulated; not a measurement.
{"formula": "InGa4Al", "space_group": "C2/m", "property": "Bader charges", "method": {"name": "r²SCAN, with Bader's analysis of the density", "program": "our DFT code", "known_error": "In our tests on over 100 crystals, our DFT code's and VASP's mean charges of an element differed by 0.01 e in the median, and by about 0.3 e at most, in perchlorates, where our DFT code's match a calculation with all the electrons."}, "notes": ["Sites are numbered by element in the order of the structure's list, and are given only where an element's atoms differ by 0.05 e or more.", "A Bader charge is not an oxidation state: in a salt it's usually smaller, and in an alloy it also counts how the atoms share the space.", "Our own script averages the atoms' charges, and gives any maximum of the density on a bond between two like atoms of a non-metal or metalloid to those atoms.", "Electrons between the atoms, as in an electride, count as an atom's unless the density has a maximum there."], "caution": "The crystal's structure or ground state is in some doubt; see the notes after the results.", "structure": {"cell": {"a": 12.581, "b": 9.331, "c": 4.261, "beta": 96.8}, "sites": [["In", "4i", 0.1206, 0, -0.0424], ["Ga", "4g", 0, 0.2619, 0], ["Ga", "4i", 0.2609, 0, 0.4974], ["Ga", "8j", 0.1325, 0.2554, 0.5231], ["Al", "4i", 0.385, 0, 0.03]], "relaxed_in": "r²SCAN", "starting_structure": "a calculated one from the Alexandria database"}, "values": {"mean_charges_e": {"In": 0.24, "Ga": -0.31, "Al": 1.01}, "charges_of_unlike_sites_e": {"Ga1": -0.57, "Ga2": -0.69, "Ga3": 0.01}, "mean_basin_volumes_Å3": {"In": 24.1, "Ga": 21.3, "Al": 14.7}}, "ground_state": {"method": "r²SCAN", "program": "our DFT code", "energy_above_hull_meV_per_atom": 80, "magnetic_order": "none"}, "notes_on_the_results": {"notes": ["The remaining notes are on the crystal's structure and ground state.", "The crystal's relaxation moved far from the starting structure."]}, "run_times": {"this_property": ["Our DFT code, r²SCAN single point with Bader charges (12 atoms, 384 k-points): 26 s on 16 vCPUs (Intel Xeon)."]}}